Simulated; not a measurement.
{"formula": "Cs3Rb2InBr6", "space_group": "C2/m", "property": "orbital make-up of the electronic states", "method": {"name": "r²SCAN+rVV10, with Löwdin's projections of the states", "program": "our DFT code", "known_error": "In our tests on 61 crystals, our DFT code and VASP agreed within 0.05 eV on a centre and 1 point on a share nine times in ten, but another choice of orbitals often changes a share by 10 to 60% of itself, and typically moves a centre by 0.1 eV, or by 0.3 for an early metal's d and 0.7 for a metal's p."}, "notes": ["Our DFT code projects the states on free atoms' orbitals, made orthogonal by Löwdin's method, and our own script averages over energy, so counts and shares are approximate.", "A shell's centre is the mean energy of the middle 80% of its filled states, over all its element's atoms, and its marks are the means around their 10% and 90% points. Its count includes its share of the bonds, so a formally empty shell has one too.", "Energies are from the valence-band top, and states are counted down to −17 eV. A shell may have gaps between its marks, so its centre is a mean and needn't be a level. Weight in a distant band can pull a mark far out, and the centre too.", "The shares of the highest filled and the lowest empty state are means over any states that are degenerate with them. Those within 0.3 eV can differ, since a flatter band nearby can outweigh that state.", "The rest of the states lies in shells that aren't named, such as most elements' outer s, or in no orbital, as between the atoms. Most metals' empty p shells aren't projected on, so their neighbours' counts and shares take in part of that weight.", "The empty d shell of Cs isn't projected on, so the other atoms' shares take in part of that weight.", "These states are calculated without spin–orbit coupling, which would split Br 4p, Cs 5p, In 5p and Rb 4p.", "The remaining notes are on the crystal's structure and ground state.", "The gap of a halide in r²SCAN+rVV10 is typically 25 to 35% too narrow, by our tests."], "values": {"filled_shells": {"Cs 5p": {"electrons_per_atom": 6.0, "centre_eV": -7.59, "lower_mark_eV": -7.7, "upper_mark_eV": -7.5}, "Rb 4p": {"electrons_per_atom": 6.0, "centre_eV": -9.97, "lower_mark_eV": -10.0, "upper_mark_eV": -9.9}, "In 5s": {"electrons_per_atom": 1.9, "centre_eV": -2.2, "lower_mark_eV": -3.6, "upper_mark_eV": -0.1}, "In 5p": {"electrons_per_atom": 0.8, "centre_eV": null, "lower_mark_eV": null, "upper_mark_eV": -1.8}, "Br 4p": {"electrons_per_atom": 5.7, "centre_eV": -1.68, "lower_mark_eV": -2.2, "upper_mark_eV": -1.4}}, "shares_within_0.3_eV_of_the_valence_band_top_percent": {"Br 4p": 55, "In 5s": 41, "the rest": 4}, "shares_within_0.3_eV_of_the_conduction_band_bottom_percent": {"In 5p": 68, "Br 4p": 5, "the rest": 27}, "shares_of_the_highest_filled_state_percent": {"Br 4p": 55, "In 5s": 42, "the rest": 2}, "shares_of_the_lowest_empty_state_percent": {"In 5p": 65, "Br 4p": 3, "the rest": 32}}, "structure": {"cell": {"a": 21.533, "b": 4.932, "c": 9.887, "beta": 103.56}, "sites": [["Cs", "2a", 0, 0, 0], ["Cs", "4i", 0.3333, 0, 0.6638], ["Rb", "4i", 0.3344, 0, 0.1671], ["In", "2c", 0, 0, 0.5], ["Br", "4i", 0.1601, 0, 0.5921], ["Br", "4i", 0.1704, 0, 0.076], ["Br", "4i", 0.497, 0, 0.2658]], "relaxed_in": "r²SCAN+rVV10", "starting_structure": "a calculated one from the Alexandria database"}, "ground_state": {"method": "r²SCAN+rVV10", "program": "our DFT code", "energy_above_hull_meV_per_atom": 48, "magnetic_order": "none"}, "notes_on_the_results": {"notes": ["Part of In 5p lies far down, among the s bands, which pull its lower mark down to −13.9 eV, and can pull its centre too, which comes out at −3.47 eV, so neither is given as a value.", "The highest energy at which Cs 5p holds most of the states is −7.44 eV, and the next band begins 3.75 eV above that. The highest energy at which Rb 4p holds most of the states is −9.89 eV, and the next band begins 2.10 eV above that."]}, "run_times": {"this_property": ["Our DFT code, r²SCAN+rVV10 single point with density of states (12 atoms, 75 k-points, 864-point k-mesh for the density of states): 62 s on 16 vCPUs (Intel Xeon)."]}}